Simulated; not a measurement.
{"formula": "MoTe2", "space_group": "P2_1/m", "property": "dilute substitutional solute", "of": {"solute": "Al"}, "method": {"name": "r²SCAN+rVV10 supercell, relaxed in a fixed cell and corrected for its strain", "program": "dft", "known_error": "In pure non-magnetic metals, plain r²SCAN missed 22 measured heats of solution by 0.13 eV on average and up to 0.5, 32 changes of volume by 0.6 Å³ and up to 3.8, with transition metals' the worst, and 18 bindings with a vacancy by 0.07 eV and up to 0.2, and all three heats at saturation were 0.3 to 0.7 eV too high; no compound was checked."}, "notes": ["One atom of Al took the place of one of Mo or Te in a supercell of 48 atoms that repeats every 9.4 Å, and the atoms were relaxed in the fixed cell. Each of six unlike sites was calculated.", "An element's sites are numbered in the order in which the structure lists them.", "The values leave out spin–orbit coupling."], "values": {"replaces": "Mo", "site": ["Mo", "2e", 0.1791, 0.25, 0.4929], "heat_of_solution_from_its_element_eV": 0.28, "chemical_potential_of_the_replaced_atom_for_that_heat_from_its_element_eV": -0.87, "heat_of_solution_at_saturation_eV": 1.61, "change_of_volume_Å3_per_solute_atom": 8.3}, "structure": {"cell": {"a": 6.321, "b": 3.493, "c": 14.178, "beta": 92.65}, "sites": [["Mo", "2e", 0.1791, 0.25, 0.4929], ["Mo", "2e", 0.6807, 0.25, 0.0074], ["Te", "2e", 0.0838, 0.25, 0.1022], ["Te", "2e", 0.4078, 0.25, 0.8549], ["Te", "2e", 0.5614, 0.25, 0.3976], ["Te", "2e", 0.9356, 0.25, 0.645]], "relaxed_in": "r²SCAN+rVV10", "starting_structure": "a calculated one from the Materials Project"}, "ground_state": {"method": "r²SCAN+rVV10", "program": "dft", "energy_above_hull_meV_per_atom": 15, "magnetic_order": "none"}, "notes_on_the_results": {"notes": ["Its heat of solution on Mo1 is 0.28 eV, counted from fcc Al (space group Fm-3m). That is for the growth of the host that favours the solute most, with a chemical potential, counted from the element at 0 K, of −0.87 eV for Mo, in equilibrium with elemental Te. The heat would be 0.32 eV on Mo2, 0.82 eV on Te3, 0.85 eV on Te1, 1.98 eV on Te2 and 1.99 eV on Te4, in the growth that favours each. So those differences needn't be site preferences. The Al prefers the site of Mo1 to that of Te3 by 0.84 eV where the host is grown poorest in Mo, and the site of Te3 to that of Mo1 by 0.04 eV where it is poorest in Te. At saturation the heat on Mo1 is 1.61 eV, with chemical potentials, counted from the elements at 0 K, of −1.27 eV for Al and −0.82 eV for Mo, in equilibrium with solid Al₂Te₃ from the Materials Project and solid Al₂Te₅ from the Materials Project. The higher the heat at saturation, the less dissolves.", "With the Al on Mo1, relaxing moves the nearest atoms: 6 Te by between 0.20 Å inwards and 0.33 Å outwards; 2 Mo by 0.11 Å outwards. The Al ends 0.45 Å off the site, and as nearest neighbours has 6 Te at 2.67 to 2.81 Å and 2 Mo at 3.32 Å. By the cell's stress and the host's bulk modulus, each atom of Al would swell the crystal by 8.3 Å³, or 32% of a mean atom's volume. For the fixed cell's strain, 0.01 eV has been taken off its energy there. This state has no moments, and no run started with one on the solute.", "On Mo2 the Al would change the volume by +8.5 Å³, and has 6 Te at 2.66 to 2.81 Å and 2 Mo at 3.32 Å. On Te3 it would change the volume by +1.3 Å³, ends 0.60 Å off the site, and has 3 Mo at 2.55 to 2.70 Å and 2 Te at 2.92 Å. On Te1 it would change the volume by +1.5 Å³, ends 0.61 Å off the site, and has 3 Mo at 2.56 to 2.70 Å and 2 Te at 2.92 Å. On Te2 it would change the volume by −5.5 Å³, and has 3 Mo at 2.61 to 2.66 Å.", "No site between the atoms was calculated. Each cell was relaxed again after the Al had been pushed 0.3 Å off its place, so that no symmetry could hold it. That gained no more than 0.02 eV. A lower form may still have been missed. Zero-point motion and the entropy of vibrations are left out.", "The remaining notes are on the crystal's structure and ground state.", "The crystal lies 15 meV per atom above another structure of this formula, a measured one (COD 9009147) in space group P6_3/mmc."]}, "run_times": {"this_property": ["Choice of a supercell: 3 s on 16 vCPUs (Intel Xeon).", "r²SCAN+rVV10 single point (12 atoms, 480 k-points): 21 s on 16 vCPUs (AMD EPYC).", "r²SCAN+rVV10 single point, 17 runs: from 19 s (12 atoms, 480 k-points) to 2.0 min (48 atoms, 120 k-points) on 16 vCPUs (AMD EPYC), summing to 24 min.", "r²SCAN+rVV10 relaxation in a fixed cell, 18 runs (48 atoms, 16 k-points): from 45 s (5 steps) to 2.0 min (8 steps) on 16 vCPUs (AMD EPYC), summing to 22 min.", "Together these used 12 vCPU-hours.", "Its runs, timed or not, include those on the perfect crystal, but not any shared ones behind its elements' energies and its competing phases."]}}